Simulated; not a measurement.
{"formula": "CoIr4Ga3", "space_group": "I4/mmm", "property": "electric field gradients and quadrupole couplings", "method": {"name": "r²SCAN", "program": "dft", "known_error": "These runs use the DFT code's usual PAW data, as the ground state did."}, "notes": ["The gradients are for atoms at rest. Vzz is the tensor's principal value of largest size. A coupling is the size of eQVzz/h, for the isotope's tabulated quadrupole moment Q (Stone, IAEA, INDC(NDS)-0833, 2021). A site's number counts its element's sites in the structure's order.", "Spin–orbit coupling is left out, which can move the gradients at and beside Ir. In our tests it moved some heavy elements' by next to nothing, and Bi's in Bi₂Se₃ by over half.", "The gradients are those of the magnetic state, whose order, uneven filling of the orbitals or slight distortion can give a site a gradient or an asymmetry that the structure's symmetry forbids. Where it makes a site's atoms differ, the largest is given. An NQR line leaves out the hyperfine field of that order, which would split it.", "The remaining notes are on the crystal's structure and ground state.", "r²SCAN can give a metal moments that are too large, or that the real one lacks, and can choose the wrong order."], "caution": "Some of these results are doubtful; see the notes after them.", "structure": {"cell": {"a": 4.251, "c": 12.013}, "sites": [["Co", "2a", 0, 0, 0], ["Ir", "8g", 0, 0.5, 0.1256], ["Ga", "2b", 0, 0, 0.5], ["Ga", "4e", 0, 0, 0.2467]], "relaxed_in": "r²SCAN", "starting_structure": "a calculated one from the Alexandria database"}, "values": {"sites": {"Co": {"Vzz_1e21_V_per_m2": 0.31, "asymmetry": 0.0, "isotope": "59Co", "quadrupole_coupling_size_MHz": 3.16, "highest_NQR_line_MHz": 0.677}, "Ir": {"Vzz_1e21_V_per_m2": 3.72, "asymmetry": 0.53, "Vzz_axis": "at right angles to c", "isotope": "191Ir", "quadrupole_coupling_size_MHz": 73.3, "highest_NQR_line_MHz": 38.4}, "Ga1": {"Vzz_1e21_V_per_m2": 1.67, "asymmetry": 0.0, "isotope": "69Ga", "quadrupole_coupling_size_MHz": 6.92, "highest_NQR_line_MHz": 3.46}, "Ga2": {"Vzz_1e21_V_per_m2": -0.86, "asymmetry": 0.0, "isotope": "69Ga", "quadrupole_coupling_size_MHz": 3.54, "highest_NQR_line_MHz": 1.77}}}, "ground_state": {"method": "r²SCAN", "program": "dft", "energy_above_hull_meV_per_atom": 0, "magnetic_order": "ferromagnetic"}, "notes_on_the_results": {"notes": ["By Löwdin's projections in the DFT code, Ir's d orbitals hold 8.14 electrons, and dxy + dx²−y² − (dxz + dyz)/2 − dz² is +0.01, with z along the axis of Vzz. These counts move charge from anions to cations, so they compare only between sites with like neighbours, and to about 0.03 electron. A positive imbalance makes Vzz more positive, but uneven p orbitals, which aren't counted, often outweigh it.", "The gradient at Ir is less sure than the known error says.", "At Co, Ga1 and Ga2, a coarser mesh of k-points may change the gradient by up to a quarter, or by 0.04 × 10²¹ V/m² where it is small."]}, "run_times": {"this_property": ["r²SCAN single point with electric field gradients (8 atoms, 4,000 k-points, spin-polarised): 1.7 min on 16 vCPUs (Intel Xeon).", "r²SCAN single point with electric field gradients on a coarser k-mesh as a check (8 atoms, 1,728 k-points, spin-polarised): 2.3 min on 4 vCPUs (Intel Xeon).", "r²SCAN single point (8 atoms, 784 k-points, spin-polarised): 58 s on 4 vCPUs (AMD EPYC).", "Together these used 41 vCPU-minutes."]}}